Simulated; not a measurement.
{"formula": "CsNaPH", "space_group": "P3m1", "property": "lattice thermal conductivity", "of": {"temperature_K": 300}, "method": {"name": "the phonons' Boltzmann equation with three-phonon, four-phonon and isotope scattering, and wave-like tunnelling between branches, on forces from r²SCAN+rVV10", "program": "The DFT code, phono3py 4.13 and FourPhonon 1.3, with our own scripts for the force constants", "known_error": "In our tests near 300 K, some in PBEsol, crystals that were too anharmonic for this method or had imaginary modes came out at 0.3 to 4 times the measured value."}, "notes": ["Cs and Na are ordered here on sites with like surroundings, over which a real sample may mix them at random. The conductivity is the ordered model's. Scattering by disorder is left out, so the disordered alloy's may be several times lower, above all where it mixes unlike masses.", "Wavevectors q are in the reciprocal axes of the conventional cell.", "The remaining notes are on the crystal's structure and ground state.", "The gap in r²SCAN+rVV10 is typically 20 to 30% too narrow, by our tests."], "caution": "Some of these results are doubtful; see the notes after them.", "values": {"conductivity_W_per_m_K": null}, "structure": {"cell": {"a": 5.08, "c": 4.791}, "sites": [["Cs", "1a", 0, 0, 0], ["Na", "1b", "1/3", "2/3", 0.4931], ["P", "1c", "2/3", "1/3", 0.4958], ["H", "1c", "2/3", "1/3", 0.7965]], "relaxed_in": "r²SCAN+rVV10", "starting_structure": "a guess, made by putting other elements into another crystal's structure, and relaxing or resizing it with learned potentials"}, "ground_state": {"method": "r²SCAN+rVV10", "program": "dft", "energy_above_hull_meV_per_atom": 0, "magnetic_order": "none"}, "notes_on_the_results": {"notes": ["The conductivity isn't settled, since in displacements as large as thermal motion's at 300 K the cubic forces are 31.7% of the harmonic ones, and we trust force constants of the lattice at rest only up to 30%. The fitted force constants give no imaginary phonon.", "The calculation gives its phonons a mean width of 19.0% of their frequencies, counting none as over 100%, which is too wide for the method, whose limit is 8%. That width may be the method's error, since the crystal has stiff bonds, with phonons up to 2254 cm⁻¹, and where such bonds swing, as in a molecular ion, this method can overstate four-phonon scattering. Without four-phonon scattering, whose calculated rates are unsure once they are so high, the mean width would be 4.0%. The solution itself came to 1.57 W/(m K), as a mean over directions. That and the figures below may be far off, and count as no values. In our tests, crystals that were too anharmonic mostly came out at 0.4 to 0.9 times their measured conductivities, but CuI at 4 times. The force constants were fitted to the forces in 150 randomly displaced supercells, with Born charges found by perturbation theory with r²SCAN.", "By direction, the solution came to 1.41 W/(m K) in the plane of a and b, and 1.88 along c.", "The heat capacity is 1.32 MJ/(m³ K). In displacements as large as classical thermal motion's, the cubic forces are 32% of the harmonic ones. The strongest bonds set that figure, which says little of a loosely held atom. Over all the modes, most of which carry little heat, the phonons' widths are on average 19.0% of their frequencies, and would be 4.0% without four-phonon scattering. Four-phonon collisions make 33% of the scattering of those that carry the heat.", "Half of the heat is carried by phonons below 37 cm⁻¹, and nine tenths below 158, in a spectrum that reaches 2254 and whose widest gap runs from 448 to 2233. Half is carried by free paths of over 9.7 nm, in modes that hold 2.1% of the heat capacity. Half is carried by phonons that are faster than 1.9 km/s, and half by those that live longer than 6.2 ps. These medians follow whichever modes still carry the heat, so more scattering can raise them.", "By frequency, in steps of 20 cm⁻¹ from zero, the shares of the heat are 21, 34, 10, 1, 2, 8, 9, 6, 3 and 4%, with 3% above 200. By branch, counted from the lowest at each wavevector, the first 6 carry 18, 19, 28, 2, 6 and 9%, and the other 6 together 18%.", "These are the 8 modes with the largest shares of the heat on this mesh of 3,825 wavevectors, each with its number of equivalent wavevectors, its frequency, speed and lifetime, and their joint share: branch 3 at q = (1/15, 0, 0), ×6, 19 cm⁻¹, 3.5 km/s, 39 ps, 5.0%; branch 2 at q = (1/15, 0, 0), ×6, 10 cm⁻¹, 2.0 km/s, 69 ps, 2.7%; branch 3 at q = (0, 0, 1/17), ×2, 12 cm⁻¹, 2.8 km/s, 100 ps, 2.4%; branch 3 at q = (0, 1/15, 1/17), ×6, 22 cm⁻¹, 3.4 km/s, 25 ps, 2.3%; branch 3 at q = (1/15, 0, 1/17), ×6, 21 cm⁻¹, 3.2 km/s, 25 ps, 2.2%; branch 3 at q = (1/15, 1/15, 1/17), ×12, 32 cm⁻¹, 3.0 km/s, 13 ps, 1.6%; branch 1 at q = (1/15, 0, 1/17), ×6, 12 cm⁻¹, 1.8 km/s, 47 ps, 1.2%; branch 3 at q = (1/15, 1/15, 0), ×6, 31 cm⁻¹, 3.1 km/s, 16 ps, 1.1%. The modes nearest Γ also stand for the longer waves that the mesh misses, so their shares, and those of the lowest frequencies, depend on the mesh. The four-phonon rates are sampled at random, so the lifetime and share of a mode that is scattered mostly that way can be far off.", "It would be the same with one isotope of each element, and 1% lower by relaxation times, which treat every collision as resisting the flow. Tunnelling between modes gives 27% of it, or 0.42 W/(m K), which is left out of the shares of the heat above. Our own correction for the longest sound waves, which phono3py's mesh samples poorly, gives 6% of the conductivity. In grains of 100 nm, whose walls scatter every phonon, it is 1.34 W/(m K), or 85% as much. That includes 0.42 W/(m K) of tunnelling, which was calculated again with the walls' scattering added to the modes' widths. Of the heat in those grains, tunnelling aside, half is carried below 46 cm⁻¹ and nine tenths below 166, and the lowest three branches carry 57%. With tunnelling, the conductivity within such a grain is 1.17 W/(m K) along a, 1.17 along b and 1.68 along c. Tunnelling isn't calculated again for the mean value with one isotope of each element, but is held at 0.42 W/(m K). No value is given without four-phonon scattering, since it came out over three times as high or unphysical, as can happen where a mode has almost no three-phonon decay on the mesh.", "By the fitted force constants, the lowest optical mode at Γ is 89 cm⁻¹, moving the atoms mostly perpendicular to c, with 40% of its kinetic energy on P, 32% on Na and 29% on Cs; and the lowest mode of the waves that double the cell, at L, is 41 cm⁻¹, moving the atoms mostly perpendicular to c, with 84% of its kinetic energy on Cs. A mode can be low because its atoms are heavy, so these shares needn't show which atom is held most loosely.", "At 300 K its phonons are strongly damped. Heat then also shifts their frequencies, which is left out, and can change the value by a third or more. The widths and the four-phonon share may be too high, and the conductivity too low, since the crystal has stiff bonds, with phonons up to 2254 cm⁻¹, and where such bonds swing, as in a molecular ion, this method can overstate four-phonon scattering. Hydrogen's zero-point motion is large, and its effect on the force constants is left out. In our test, r²SCAN gave LiH 1.5 times its measured conductivity, and NaH 3 times a pressed pellet's.", "A separate calculation of its harmonic spectrum, by frozen waves, found no imaginary mode at its own wavevectors."]}, "run_times": {"this_property": ["Drawing of randomly displaced supercells: 1 s on 4 vCPUs (AMD EPYC).", "r²SCAN+rVV10 single point, 74 runs: from 5 s (32 atoms, 2×2×2 k-mesh) to 39 s (32 atoms, 30 k-points) on 16 vCPUs, summing to 11 min.", "r²SCAN+rVV10 single point, 80 runs: from 9 s (20 atoms, 12 k-points) to 21 s (24 atoms, 12 k-points) on 4 vCPUs, summing to 17 min.", "r²SCAN DFPT permittivity and Born charges with their ground state (4 atoms, 144 k-points, further k-points of its own for the field's response): 31 s on 4 vCPUs (Intel Xeon).", "phono3py and FourPhonon, phonon Boltzmann transport with three-phonon scattering and randomly sampled four-phonon processes, after a fit of force constants to given forces (4 atoms, 3,825 three-phonon q-points): 3.5 min on 16 vCPUs (AMD EPYC).", "Together these used 5.1 vCPU-hours."]}}